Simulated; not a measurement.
{"formula": "Pd9CuAu2", "space_group": "P4/mmm", "property": "orbital make-up of the electronic states", "method": {"name": "r²SCAN, with Löwdin's projections of the states", "program": "our DFT code", "known_error": "In our tests on 61 crystals, our DFT code and VASP agreed within 0.05 eV on a centre and 1 point on a share nine times in ten, but another choice of orbitals often changes a share by 10 to 60% of itself, and typically moves a centre by 0.1 eV, or by 0.3 for an early metal's d and 0.7 for a metal's p."}, "notes": ["Our DFT code projects the states on free atoms' orbitals, made orthogonal by Löwdin's method, and our own script averages over energy, so counts and shares are approximate.", "The values leave out spin–orbit coupling."], "caution": "The crystal's structure or ground state is in some doubt; see the notes after the results.", "structure": {"cell": {"a": 3.93, "c": 11.722}, "sites": [["Pd", "1a", 0, 0, 0], ["Pd", "2e", 0, 0.5, 0.5], ["Pd", "2g", 0, 0, 0.3281], ["Pd", "4i", 0, 0.5, 0.1572], ["Cu", "1c", 0.5, 0.5, 0], ["Au", "2h", 0.5, 0.5, 0.329]], "relaxed_in": "r²SCAN", "starting_structure": "a calculated one from the Alexandria database"}, "values": {"filled_shells": null, "shares_at_the_fermi_level_percent": null}, "ground_state": {"method": "r²SCAN", "program": "our DFT code", "energy_above_hull_meV_per_atom": 1, "magnetic_order": "ferromagnetic", "kind_of_order_is_decided_in_this_method": false}, "notes_on_the_results": {"notes": ["A run for this analysis departs from the ground state's: a moment differs by 0.57 μB. So one of the two isn't converged, or they are in different states. For that reason its figures, which follow, don't count as the crystal's values. Filled states per atom, of the shells that this analysis covers, with their centre, and in brackets their mean energies around the 10% and the 90% mark: Pd 4d, 9.3 electrons at −2.38 eV (−4.69 to −0.49); Cu 3d, 9.8 electrons at −1.90 eV (−3.50 to −0.63); Au 5d, 9.7 electrons at −3.98 eV (−5.32 to −1.16). Energies are from the Fermi level, and states are counted down to −12 eV. A shell may have gaps between its marks, and a little weight in a distant band can pull either one far out.", "A run for this analysis departs from the ground state's: a moment differs by 0.57 μB. So one of the two isn't converged, or they are in different states. For that reason its figures, which follow, don't count as the crystal's values. States at the Fermi level, per eV and per atom of each element: Pd 4d 1.430, Cu 3d 0.171 and Au 5d 0.193. So the states there are 89% Pd 4d, 1% Cu 3d, 3% Au 5d and 7% in other orbitals. All the states, of both spins, per eV and atom: 1.206 at the Fermi level. Below it they average 1.368 over 0.3 eV and 1.919 over 1.5 eV, and above it 0.823 and 0.375. Within 1.5 eV of the Fermi level, and averaged over about 0.1 eV, that density is highest (2.49) at −0.55 eV. It is lowest (0.20) at +0.60 eV.", "The remaining notes are on the crystal's structure and ground state.", "DFT often gives a metal weak moments that the real one lacks, so this one's may not be real."]}, "run_times": {"this_property": ["Our DFT code, r²SCAN single point with density of states, 4 runs (12 atoms, 1,734-point k-mesh for the density of states, spin-polarised): from 49 s (243 k-points) to 3.9 min (980 k-points) on 16 vCPUs, summing to 9.3 min."]}}